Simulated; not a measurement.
{"formula": "In3SCl7", "space_group": "P3m1", "property": "band gap", "method": {"name": "HSE06, without phonons or spin–orbit coupling, but for the values that name the coupling", "program": "dft", "known_error": "In our tests on 31 oxides and halides of Zn, Cd, Ga, In, Ge, Sn or Sb, HSE06's gap was nearly always narrower than the measured one, by 0.55 eV on average."}, "values": {"band_gap_eV": 3.96, "gap_type": "indirect", "valence_top_at": "K", "conduction_bottom_at": "Γ", "least_direct_gap_eV": 4.03, "least_direct_gap_at": "Γ", "band_gap_with_spin_orbit_eV": 3.96}, "structure": {"cell": {"a": 7.41, "c": 5.912}, "sites": [["In", "3d", 0.159, 0.841, 0], ["S", "1a", 0, 0, 0.2445], ["Cl", "1b", "1/3", "2/3", 0.7498], ["Cl", "3d", 0.4949, 0.5051, 0.2246], ["Cl", "3d", 0.8366, 0.1634, 0.7444]], "relaxed_in": "r²SCAN+rVV10", "starting_structure": "a calculated one, made by putting other elements into a structure from the Materials Project or the Crystallography Open Database and relaxing it with the learned potential PET-OMat"}, "ground_state": {"method": "r²SCAN+rVV10", "program": "dft", "energy_above_hull_meV_per_atom": 17, "band_gap_eV": 3.27, "magnetic_order": "none"}, "notes_on_the_results": {"notes": ["Spin–orbit coupling doesn't change the gap in r²SCAN on this structure, and so is taken not to change HSE06's."]}, "run_times": {"this_property": ["HSE06 single point with band energies (11 atoms, 36 k-points, bands at 3 k-points): 16 s on 16 vCPUs (AMD EPYC).", "r²SCAN single point, 2 runs (11 atoms): 15 s (36 k-points) and 24 s (175 k-points) on 4 vCPUs (Intel Xeon).", "r²SCAN single point with band energies, 2 runs (11 atoms, 36 k-points): 20 s (bands at 11 k-points) and 36 s (bands at 55 k-points) on 4 vCPUs (Intel Xeon).", "r²SCAN+SOC single point with band energies (11 atoms, 36 k-points, with a search for the band edges over many further k-points): 33 s on 16 vCPUs (Intel Xeon).", "Together these used 19 vCPU-minutes.", "Of these, the runs added for a study of the band edges with spin–orbit coupling (methods run: r²SCAN, r²SCAN+SOC) used 15 vCPU-minutes.", "A calculation may also rest on runs that weren't added for it."]}}